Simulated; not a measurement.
{"formula": "CoPt5Sb", "space_group": "P4/mmm", "property": "Mössbauer parameters", "of": {"nucleus": "121Sb"}, "method": {"name": "r²SCAN", "program": "dft", "known_error": "In our tests its isomer shifts missed 16 measured ones by 0.5 mm/s on average, and its quadrupole couplings missed 83 measured ones of various elements, three of them Sb's, by 10% in the median."}, "notes": ["The parameters are for atoms at rest. Velocities are for the γ ray of 37.13 keV. The coupling is eQVzz, for the ground level's tabulated quadrupole moment Q of −543 mb (Stone, IAEA, INDC(NDS)-0833, 2021).", "The hyperfine field rests on the calculated magnetic order, leaves out its orbital and dipolar parts, and isn't given as a value. At Sb in Pd₂MnSb it was 15% too large (Phys. Rev. C 13, OSTI 7362589).", "The isomer shift is against InSb, from the density at the nucleus by a straight line that is fitted to the measured shifts of 16 sites. In our tests that line put InSb itself at +0.47 mm/s, and not at zero. How well it ranks similar crystals hasn't been tested.", "Spin–orbit coupling is left out, which can move the gradients at and beside Pt and Sb. In our tests it moved some heavy elements' by next to nothing, and Bi's in Bi₂Se₃ by over half.", "The gradients are those of the magnetic state, whose order, uneven filling of the orbitals or slight distortion can give a site a gradient or an asymmetry that the structure's symmetry forbids.", "The remaining notes are on the crystal's structure and ground state.", "r²SCAN puts the magnetic metals Cr, Fe and Co too low in energy beside many of their compounds, so one that has been made can seem unstable, most of all where that element is among its competing phases.", "r²SCAN can give a metal moments that are too large, or that the real one lacks, and can choose the wrong order."], "caution": "Some of these results are doubtful; see the notes after them.", "structure": {"cell": {"a": 3.905, "c": 7.613}, "sites": [["Co", "1a", 0, 0, 0], ["Pt", "1c", 0.5, 0.5, 0], ["Pt", "4i", 0, 0.5, 0.2548], ["Sb", "1d", 0.5, 0.5, 0.5]], "relaxed_in": "r²SCAN", "starting_structure": "a calculated one from the Alexandria database"}, "values": {"sites": {"Sb": {"isomer_shift_mm_per_s": 2.4, "quadrupole_coupling_mm_per_s": 1.42, "Vzz_1e21_V_per_m2": -3.24, "asymmetry": 0.09, "Vzz_axis": "along c", "contact_hyperfine_field_T": null}}}, "ground_state": {"method": "r²SCAN", "program": "dft", "energy_above_hull_meV_per_atom": 4, "magnetic_order": "antiferromagnetic"}, "notes_on_the_results": {"notes": ["At Sb, a coarser mesh of k-points changes the quadrupole coupling by 0.07 mm/s.", "At Sb the calculation gives a contact hyperfine field of zero.", "By Löwdin's projections, Sb's valence shell holds 1.59 s and 3.33 p electrons, of which the p orbital along the axis of Vzz holds 1.13 electrons, and the two across it 1.10 each on average. These counts move charge from anions to cations, so they compare only between sites with like neighbours, and to about 0.03 electron. In our tests an imbalance of under 0.2 electron followed the gradient poorly. In a few test crystals an s electron was worth about −19 mm/s of shift, and a p electron +1."]}, "run_times": {"this_property": ["r²SCAN single point with electric field gradients, 2 runs (14 atoms, spin-polarised): 42 s (400 k-points) and 61 s (792 k-points) on 16 vCPUs (AMD EPYC).", "r²SCAN single point (14 atoms, 400 k-points, spin-polarised): 42 s on 16 vCPUs (AMD EPYC).", "Together these used 39 vCPU-minutes."]}}